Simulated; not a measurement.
{"formula": "LiIrTl2H6", "space_group": "P-3m1", "property": "electric field gradients and quadrupole couplings", "method": {"name": "r²SCAN", "program": "dft", "known_error": "These runs use's own PAW data, which differ from the ground state's."}, "notes": ["The gradients are for atoms at rest. Vzz is the tensor's principal value of largest size. A coupling is the size of eQVzz/h, for the isotope's tabulated quadrupole moment Q (Stone, IAEA, INDC(NDS)-0833, 2021).", "Spin–orbit coupling is left out, which can move the gradients at and beside Ir and Tl. In our tests it moved some heavy elements' by next to nothing, and Bi's in Bi₂Se₃ by over half.", "We haven't compared a gradient at Tl with measurement, so the known error doesn't cover it.", "Our tests had no ²H.", "The remaining notes are on the crystal's structure and ground state.", "The gap in r²SCAN is typically 20 to 30% too narrow, by our tests."], "structure": {"cell": {"a": 5.557, "c": 5.008}, "sites": [["Li", "1a", 0, 0, 0], ["Ir", "1b", 0, 0, 0.5], ["Tl", "2d", "1/3", "2/3", 0.2466], ["H", "6i", 0.1421, 0.8579, 0.693]], "relaxed_in": "r²SCAN", "starting_structure": "a calculated one, made by putting other elements into a structure from the Materials Project or the Crystallography Open Database and relaxing it with the learned potential PET-OMat"}, "values": {"sites": {"Li": {"Vzz_1e21_V_per_m2": -0.32, "asymmetry": 0.0, "isotope": "7Li", "quadrupole_coupling_size_MHz": 0.308, "highest_NQR_line_MHz": 0.154}, "Ir": {"Vzz_1e21_V_per_m2": -8.29, "asymmetry": 0.0, "Vzz_axis": "along c", "isotope": "191Ir", "quadrupole_coupling_size_MHz": 164, "highest_NQR_line_MHz": 81.8}, "Tl": {"Vzz_1e21_V_per_m2": 10.1, "asymmetry": 0.0}, "H": {"Vzz_1e21_V_per_m2": 1.14, "asymmetry": 0.09, "isotope": "2H", "quadrupole_coupling_size_MHz": 0.079, "highest_NQR_line_MHz": 0.061}}}, "ground_state": {"method": "r²SCAN", "program": "dft", "energy_above_hull_meV_per_atom": 8, "magnetic_order": "none"}, "notes_on_the_results": {"notes": ["By Löwdin's projections in the DFT code, Ir's d orbitals hold 8.03 electrons, and dxy + dx²−y² − (dxz + dyz)/2 − dz² is −0.04, with z along the axis of Vzz. These counts move charge from anions to cations, so they compare only between sites with like neighbours, and to about 0.03 electron. A positive imbalance makes Vzz more positive, but uneven p orbitals, which aren't counted, often outweigh it.", "The gradient at Ir is less sure than the known error says."]}, "run_times": {"this_property": ["r²SCAN single point with electric field gradients (10 atoms, 384 k-points): 21 s on 4 vCPUs (Intel Xeon).", "r²SCAN single point (10 atoms, 384 k-points): 8 s on 4 vCPUs (Intel Xeon).", "Together these used 1.9 vCPU-minutes."]}}